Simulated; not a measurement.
{"property": "binding energies and charge levels of a defect pair", "host": "bulk hexagonal BN", "formula": "BN", "space_group": "P6_3/mmc", "defect": "C on a site of N next to a vacancy of N", "symbol": "C_N–v_N", "method": "The defects' values and the gaps are calculated by DFT, and not measured. The main ones are the hybrid HSE06's, with PBE0's and r²SCAN's beside them where those were obtained. The program is the DFT code, a plane-wave PAW code, at 420 eV, with one mean-value k-point in each supercell. In every functional the cell is held at the measured lattice, and the host's sites and the distances between them are r²SCAN's. At each charge r²SCAN relaxed many starts in the small cell (sites, bonds made or broken, spins and random moves), and the best of those in the main cell. HSE06 then relaxed the best few at the charges that might be stable, with further starts where a carrier might settle on one atom. PBE0, whose gap is wider, relaxed HSE06's lowest states again. Charged cells have Kumagai and Oba's correction (Phys. Rev. B 89, 195205), by our own code, with the static permittivity. Band edges are the perfect crystal's in the same functional, a hybrid's from a coarse mesh plus r²SCAN's change to a fine one, and they aren't shifted to the measured gap. A state of the pair counts only if its parts' own sites are within 1.33 times the shortest distance between such sites, or a guest that has left its site is itself that near. A charge that had seemed stable with them further apart had a second search, for nearest pairs alone. Some of the pair's states weren't run in PBE0 or the large cell. As a check of the size, r²SCAN's lowest structures were relaxed again in the large cell. There is no spin–orbit coupling, dispersion term or vibrational energy. Each run's spin is collinear and fixed. Open shells with no net spin were tried only on dangling bonds in a covalent crystal, or where some moments had turned over by themselves. Holes on separate anions were mostly tried only with parallel spins, so their net spin is undecided.", "known_error": "Against 60 measured levels of pairs, most of them in Si and none a deep one in an oxide, this method's HSE06 missed by 0.09 eV on average and by at most 0.42, so close levels or spins may be in the wrong order, and 14 of the 60 came out metastable or at or beyond a band's edge. Against 18 measured binding energies HSE06 missed by 0.21 eV on average and by at most 0.74, nearly always binding too strongly. Other functionals' values weren't checked against measurements. Levels in wide-gap oxides and nitrides are probably less sure, since they move with the share of exact exchange. The large cell moved about 95% of r²SCAN's levels and bindings by 0.09 eV or less, though it tends to move a layered host's further. Searching 61 defects again, with three times the random moves, found a lower state in HSE06 for 5 of them, by 0.2 to 0.5 eV, and at 7 of 183 stable charges.", "definitions": "The two parts are nearest neighbours of their kinds of site, and an interstitial lies beside its partner or on an atom beside it. A binding energy is the separate parts' energy less the pair's, so it's positive where they attract. At a fixed charge the parts share it in the cheapest way that their counted states allow, which may leave a hole (h⁺) or an electron (e⁻) to the crystal. At a given Fermi level each has its own stable charge, and electrons come and go at that level. A neutral defect is the lowest of its neutral state and its charged ones with their carriers given to the crystal, at the band's edge or self-trapped. Each charge has the lowest sites, shape and spin that were found for it, so a level may join states on unlike sites. Levels are thermodynamic. Stable charges, structures and unlabelled values are HSE06's. A level at or just beyond an edge is of a localised state, and may lie inside the real gap, above all where HSE06's is too narrow. Another functional's values are for the same charges, from its own valence band, and may lie outside its own gap. They're left out where no such state was obtained in it, or its lowest isn't counted. A state isn't counted if a carrier has over 30% of its weight spread on the far half of the atoms, so shallow, hydrogen-like levels are missing, and such a donor or acceptor shows as charged across the gap. Nor is one in which the host breaks down at an extreme charge, by joining its anions with more holes than the parts bring or by further atoms leaving their sites, though most that have a milder charge's shape do count, as do most pairs with v_O at +2. Such states weren't searched in full. Where a note says that a state is so much lower as another defect, with its parts further apart or in a distorted cell, that is before any charge correction. A state's energy is its cell's less the perfect cell's, with its electrons exchanged at the valence band's top and no reservoir for its atoms. Its nearest atoms are in Å from its middle. An atom's moment is the spin in its share of the cell, which can be a neighbour's dangling bond's. A small v is a vacancy.", "notes_with_values_in_HSE06_unless_they_name_another_method": ["Some of these results are doubtful; see the notes after them."], "band_gap_eV": {"HSE06": 5.55, "PBE0": 6.3, "r2SCAN": 4.79}, "binding_energies": {"at_fixed_charge": [{"reaction": "C_N(0) + v_N(+1) → C_N–v_N(+1)", "binding_eV": {"HSE06": 0.27, "PBE0": 0.27, "r2SCAN": 0.29, "r2SCAN_in_the_large_cell": 0.31}}, {"reaction": "C_N(-1) + v_N(+1) → C_N–v_N(0)", "binding_eV": {"HSE06": 1.55, "r2SCAN": 1.53}}, {"reaction": "C_N(-1) + v_N(0) → C_N–v_N(-1)", "binding_eV": {"HSE06": 0.53, "r2SCAN": 0.53}}, {"reaction": "C_N(-1) + v_N(-1) → C_N–v_N(-2)", "binding_eV": {"HSE06": -0.51, "PBE0": -0.52, "r2SCAN": -0.49, "r2SCAN_in_the_large_cell": -0.48}}], "by_fermi_level_in_HSE06": [{"fermi_level": "the valence band's top", "reaction": "C_N(+1) + v_N(+1) + e⁻ → C_N–v_N(+1)", "binding_eV": {"HSE06": 0.2}}, {"fermi_level": "mid-gap", "reaction": "C_N(-1) + v_N(+1) → C_N–v_N(0)", "binding_eV": {"HSE06": 1.55}}, {"fermi_level": "the conduction band's bottom", "reaction": "C_N(-1) + v_N(-1) → C_N–v_N(-2)", "binding_eV": {"HSE06": -0.51}}], "between_neutral_defects_in_HSE06": {"binding_eV": {"HSE06": 2.47}, "with_their_carriers_in_the_crystal": []}}, "stable_charges_in_HSE06": [1, 0, -1, -2], "charge_transition_levels": [{"transition": "(+1/0)", "above_valence_band_eV": {"HSE06": 1.15, "r2SCAN": 0.69}, "below_conduction_band_in_HSE06_eV": 4.4}, {"transition": "(0/-1)", "above_valence_band_eV": {"HSE06": 4.37, "r2SCAN": 3.74}, "below_conduction_band_in_HSE06_eV": 1.19}, {"transition": "(-1/-2)", "above_valence_band_eV": {"HSE06": 5.33, "r2SCAN": 4.78}, "below_conduction_band_in_HSE06_eV": 0.22}], "parts_alone": {"C_N": {"stable_charges_in_HSE06": [1, 0, -1], "charge_transition_levels": [{"transition": "(+1/0)", "above_valence_band_eV": {"HSE06": 0.07, "PBE0": 0.4, "r2SCAN": -0.17, "r2SCAN_in_the_large_cell": -0.15}, "below_conduction_band_in_HSE06_eV": 5.48}, {"transition": "(0/-1)", "above_valence_band_eV": {"HSE06": 2.43, "PBE0": 2.81, "r2SCAN": 1.93, "r2SCAN_in_the_large_cell": 1.98}, "below_conduction_band_in_HSE06_eV": 3.12}]}, "v_N": {"stable_charges_in_HSE06": [1, 0, -1], "charge_transition_levels": [{"transition": "(+1/0)", "above_valence_band_eV": {"HSE06": 3.35, "PBE0": 3.73, "r2SCAN": 2.74, "r2SCAN_in_the_large_cell": 2.7}, "below_conduction_band_in_HSE06_eV": 2.2}, {"transition": "(0/-1)", "above_valence_band_eV": {"HSE06": 4.28, "PBE0": 4.66, "r2SCAN": 3.75, "r2SCAN_in_the_large_cell": 3.78}, "below_conduction_band_in_HSE06_eV": 1.27}]}}, "states": [{"method": "HSE06", "charge": 3, "stable_for_fermi_levels_eV": null, "net_spin_μB": 1, "structure": "One B lies between the sites, with 2 N at 1.44 to 1.59 Å and 1 C at 1.51 Å. One C lies 0.46 Å from a 3-fold site of N, with 3 B at 1.51 to 1.56 Å. A 3-fold site of B is empty, 1.21 Å from the B and 1.50 Å from the C. A 3-fold site of N is empty, 2.13 Å from the B and 2.49 Å from the C. The two empty sites are 1.45 Å apart. Those two atoms are 1.51 Å apart. Its largest moments, in μB, are 0.62 on C.", "energy_eV": {"HSE06": 526.931}, "of_which_Kumagai_Oba_correction_eV": 2.75}, {"method": "HSE06", "charge": 2, "stable_for_fermi_levels_eV": null, "net_spin_μB": 0, "structure": "One B lies between the sites, with 3 N at 1.41 to 1.64 Å. One B lies between the sites, with 3 N at 1.43 to 1.63 Å. One C lies on a 3-fold site of N, with 3 B at 1.37 to 1.55 Å. A 3-fold site of B is empty, 3.09 Å from the B, 1.07 Å from the B and 3.76 Å from the C. A 3-fold site of B is empty, 1.10 Å from the B, 3.04 Å from the B and 2.77 Å from the C. A 3-fold site of N is empty, 2.16 Å from the B, 2.11 Å from the B and 2.42 Å from the C.", "energy_eV": {"HSE06": 526.154}, "of_which_Kumagai_Oba_correction_eV": 1.267}, {"method": "HSE06", "charge": 1, "stable_for_fermi_levels_eV": [0.0, 1.15], "net_spin_μB": 1, "structure": "One C lies on a 3-fold site of N, with 3 B at 1.51 to 1.55 Å. A 3-fold site of N is empty, 2.45 Å from the C. Its largest moments, in μB, are 0.59 on C.", "energy_eV": {"HSE06": 525.664}, "of_which_Kumagai_Oba_correction_eV": 0.262, "nearest_atoms": ["C 0.61 1.06 0.00", "B 0.62 -0.45 0.00", "B -0.58 -2.47 0.00", "B -1.90 -0.30 0.00", "B -0.66 1.88 0.00", "B 1.94 1.84 0.00"], "next_state_found": {"method": "HSE06", "higher_by_eV": {"HSE06": 0.59}, "net_spin_μB": 1, "structure": "One B lies between the sites, with 2 N at 1.44 to 1.66 Å and 1 C at 1.50 Å. One C lies 0.44 Å from a 3-fold site of N, with 3 B at 1.50 to 1.53 Å. A 3-fold site of B is empty, 1.10 Å from the B and 1.53 Å from the C. A 3-fold site of N is empty, 2.02 Å from the B and 2.56 Å from the C. The two empty sites are 1.45 Å apart. Those two atoms are 1.50 Å apart. Its largest moments, in μB, are 0.62 on C."}}, {"method": "HSE06", "charge": 0, "stable_for_fermi_levels_eV": [1.15, 4.37], "net_spin_μB": 0, "structure": "One C lies on a 3-fold site of N, with 3 B at 1.43 to 1.50 Å. A 3-fold site of N is empty, 2.45 Å from the C.", "energy_eV": {"HSE06": 526.816}, "of_which_Kumagai_Oba_correction_eV": 0, "nearest_atoms": ["C 0.61 1.06 0.00", "B -0.62 -2.45 0.00", "B 0.71 -0.36 0.00", "B -1.87 -0.36 0.00", "B -0.64 1.84 0.00", "B 1.91 1.81 0.00"]}, {"method": "HSE06", "charge": -1, "stable_for_fermi_levels_eV": [4.37, 5.33], "net_spin_μB": 1, "structure": "One C lies on a 3-fold site of N, with 3 B at 1.48 to 1.51 Å. A 3-fold site of N is empty, 2.37 Å from the C. Its largest moments, in μB, are 0.46 on B and 0.16 on B.", "energy_eV": {"HSE06": 531.182}, "of_which_Kumagai_Oba_correction_eV": 0.402, "nearest_atoms": ["C -0.59 1.03 0.07", "B 0.48 -2.29 0.03", "B -0.58 -0.48 0.06", "B 0.62 1.87 -0.07", "B -1.88 1.81 0.01", "B 1.87 -0.25 -0.40"]}, {"method": "HSE06", "charge": -2, "stable_for_fermi_levels_eV": [5.33, 5.55], "net_spin_μB": 0, "structure": "One C lies 0.31 Å from a 3-fold site of N, with 3 B at 1.47 to 1.54 Å. A 3-fold site of N is empty, 2.39 Å from the C. Of the host's other atoms, these have drawn together: B–B from 2.50 to 1.93 Å.", "energy_eV": {"HSE06": 536.51}, "of_which_Kumagai_Oba_correction_eV": 1.449, "nearest_atoms": ["C 0.59 1.03 0.14", "B -0.51 -2.13 -0.06", "B 0.53 -0.51 0.15", "B -1.76 -0.36 -0.53", "B -0.60 1.85 -0.12", "B 1.87 1.81 0.01"]}], "search": {"charges_tried": [-4, -3, -2, -1, 0, 1, 2, 3, 4], "r2SCAN_relaxations_in_the_small_cell": 543, "r2SCAN_relaxations_in_the_main_cell": 51, "HSE06_relaxations": 32}, "host_crystal": {"lattice": "measured (Wyckoff, Crystal Structures, volume 1, 1963), with the atoms relaxed in r²SCAN", "primitive_cell_Å": ["2.5040 0.0000 0.0000", "-1.2520 2.1685 0.0000", "0.0000 0.0000 6.6610"], "atoms_Å": ["B 0.0000 1.4457 1.6652", "B 1.2520 0.7228 4.9958", "N 0.0000 1.4457 4.9958", "N 1.2520 0.7228 1.6652"], "static_permittivity_in_r2SCAN_xx_yy_zz": [6.2, 6.2, 3.1], "supercells": {"small": {"atoms": 96, "nearest_image_Å": 10}, "main": {"atoms": 168, "nearest_image_Å": 12.8, "matrix": [[-2, 3, -1], [-2, 3, 1], [5, 3, -1]], "k_point": [0.23, 0.27, 0.25]}, "large": {"atoms": 344, "nearest_image_Å": 15.9}}}, "notes_on_the_results": {"notes_with_values_in_HSE06_unless_they_name_another_method": ["C_N–v_N(0) was, in r²SCAN, 0.43 eV lower with its parts further apart, which isn't counted.", "C_N–v_N(0) was, in HSE06, 0.55 eV lower with its parts further apart, which isn't counted.", "C_N–v_N(-1) was, in r²SCAN, 0.12 eV lower with its parts further apart, which isn't counted.", "C_N–v_N(-1) was, in HSE06, 0.25 eV lower with its parts further apart, which isn't counted.", "C_N–v_N(+2) was, in r²SCAN, 0.78 eV lower with its parts further apart, which isn't counted.", "C_N–v_N(+2) was, in HSE06, 0.91 eV lower with its parts further apart, which isn't counted."]}, "run_times": ["search of many r²SCAN relaxations, four at a time, in the small cell, 17 runs (95 to 96 atoms): 187 to 1,854 s each on 16 vCPUs (AMD EPYC, Intel Xeon).", "r²SCAN relaxation, in the main cell, 52 runs: 32 to 194 s each on 8 vCPUs (AMD EPYC, Intel Xeon).", "HSE06 band edges, in the primitive cell (4 atoms): 6 s on 32 vCPUs (AMD EPYC).", "r²SCAN band edges, in the primitive cell, 2 runs (4 atoms): 7 s each on 32 vCPUs (AMD EPYC).", "HSE06 relaxation, in the main cell, 21 runs: 5 to 12 s each on one H100.", "r²SCAN relaxation, in the large cell, 6 runs: 4 to 7 s each on one H100.", "PBE0 relaxation, in the main cell, 6 runs: 4 to 6 s each on one H100.", "PBE0 band edges, in the primitive cell (4 atoms): 7 s on 32 vCPUs (AMD EPYC).", "HSE06 relaxation, in the main cell, 11 runs: 154 to 738 s each on 16 vCPUs (Intel Xeon).", "HSE06 relaxation, in the main cell, which ended unfinished: 618 s on 16 vCPUs (Intel Xeon)."]}